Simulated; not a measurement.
{"subject": "a clean grain boundary", "material": "Cu (fcc)", "boundary": "Σ77 (8-23)[11-2] symmetric tilt boundary", "method": "Plane-wave PAW DFT in our DFT code, at 0 K, without vibrations or spin–orbit coupling. The cell is a periodic bicrystal of 116 atoms, with two equivalent boundaries about 12 Å apart. r²SCAN relaxed its atoms (to 0.01 eV/Å, from a shaken start in place of the program's test for saddles) and its third vector, with the other two held at r²SCAN's bulk lattice. The boundary's energy is the bicrystal's excess over the perfect crystal, on the same k-points in the plane. The work of separation is the energy to part one boundary into two faces in the same repeat, so it has no plastic work and no larger reconstruction. The faces are as the cut leaves them, and may keep part of the boundary. r²SCAN relaxed the faces on a coarser mesh, and their energy is on the bicrystal's. The values in PBEsol and RPBE are single points on r²SCAN's structures, scaled evenly to each method's own bulk volume. The bicrystal's mesh has 60 k-points, a Gaussian smearing of 0.15 eV is extrapolated to none, and the smooth cutoff's middle is 450 eV in r²SCAN, 450 eV in PBEsol and 450 eV in RPBE. The search for lower electronic states was on for these energies.", "search": "Potentials only proposed the structures. 720 trials, many with annealing, varied the grains' slide and the boundary's number of atoms, in repeats of up to 2 coincidence cells. Most ran on the learned potential NEP89, and the learned potential PET-MAD ranked the best. The first two searches, which were independent, ended on the same energy. r²SCAN relaxed 4 candidates, and this is the lowest that ended soundly, or the simplest within 0.003 J/m² plus 0.7% of it. The cut is the weakest that the potential found among 104 flat and wavy ones, with the two weakest compared in r²SCAN.", "lab_check": "This sort missed its lab check, of clean boundaries in metals. The median of three of our higher-energy boundaries stood for a polycrystal. The energies were measured hot, and ours are at 0 K. Works of separation are unchecked.", "our_tests": "These are of samples from all our crystals. Of 62 boundaries searched again, about three times as long and from other seeds, 4 fell by 3 to 5% in energy and no other by over 1%. In 30, grains 1.7 times as thick changed the energy by 1.3% on average (at most 6.5%), and the excess volume by 0.03 Å (10% of its mean). Relaxing 13 again, with no symmetry and the program's own tolerances and test for saddles, left 12 within 0.5%, while one grain of the other transformed. On six, VASP's r²SCAN was within 3% of our DFT code's in the work of separation, and in the energy within 4%, or 0.003 J/m² for a twin of 0.02.", "geometry": {"relation": "The upper grain is the lower one turned by 180° about the boundary's normal.", "disorientation_deg": 48.5, "lower_grain's_directions": {"x": "[11-2]", "y": "[1 19 10]"}, "r²SCAN_lattice_constants_A": [3.576, 3.576, 3.576], "in_series": ["symmetric tilt about [11-2], at 72.6° (the tilt angle, which is 0° on (1-10))"]}, "boundary_energy_J_m2": {"r²SCAN": 0.806, "PBEsol": 0.846, "RPBE": 0.658}, "work_of_separation_J_m2": {"r²SCAN": 2.96, "PBEsol": 3.11, "RPBE": 2.08}, "agreement": "The methods agree on the sign of the boundary's energy, and span 23% of r²SCAN's value. The methods agree on the sign of the work of separation, and span 35% of r²SCAN's value.", "r²SCAN_form": {"about": "A bond joins atoms within 3.05 Å. An atom is disturbed if its nearest shells, of twelve or more atoms, lie, as a root mean square, over a tenth of the shortest bond from their places in either grain. A hole's radius is the distance from its middle to the nearest nucleus. Counts are for one boundary.", "excess_volume_A3_per_A2": 0.17, "repeat_in_coincidence_cells": 1, "repeat's_area_A2": 56.1, "the_boundary's_plane_is": "a glide plane", "disturbed_atoms_per_nm2": 35.7, "net_bonds_missing_per_nm2": 14.3, "bonds_cut_in_separation_per_nm2": 53.5, "shortest_distances_A": {"bicrystal": {"Cu–Cu": 2.34}, "bulk": {"Cu–Cu": 2.53}}, "roomiest_hole's_radius_A": {"bicrystal": 2.01, "bulk": 1.79}}, "r²SCAN_sites": {"about": "The 12 most disturbed of the boundary's unlike sites, and then the bulk's.", "columns": ["element", "height_over_the_boundary_A", "in_each_repeat", "bonds", "shortest_bond_A", "mean_bond_A", "voronoi_volume_A3", "bader_charge_e"], "rows": [["Cu", 0.63, 2, 11, 2.34, 2.51, 11.6, -0.04], ["Cu", 0.8, 2, 12, 2.43, 2.56, 11.9, 0.02], ["Cu", 0.87, 2, 12, 2.46, 2.61, 12.7, 0.03], ["Cu", 0.39, 2, 10, 2.34, 2.45, 11.3, -0.05], ["Cu", 1.96, 2, 11, 2.37, 2.49, 11.3, -0.03], ["Cu", 2.04, 2, 11, 2.44, 2.53, 11.8, -0.01], ["Cu", 1.2, 2, 11, 2.37, 2.52, 11.9, -0.01], ["Cu", 2.08, 2, 12, 2.42, 2.6, 12.5, 0.05], ["Cu", 0.38, 2, 11, 2.41, 2.51, 11.7, -0.02], ["Cu", 1.57, 2, 11, 2.41, 2.54, 12.2, 0.03], ["Cu", 1.36, 2, 12, 2.36, 2.54, 11.5, 0.0], ["Cu", 2.44, 2, 12, 2.39, 2.54, 11.4, 0.01], ["Cu", "bulk", null, 12, 2.53, 2.53, 11.4, 0.0]]}, "r²SCAN_other_forms": [{"repeat_in_coincidence_cells": 1, "boundary_energy_J_m2": 0.812, "excess_volume_A3_per_A2": 0.17}, {"repeat_in_coincidence_cells": 1, "boundary_energy_J_m2": 0.814, "excess_volume_A3_per_A2": 0.31}], "r²SCAN_structure": {"about": "The relaxed bicrystal, in Cartesian Å. One boundary lies at z = 11.98, and the other at about 0.", "cell": [[4.379, 0.0, 0.0], [-1.46, 12.809, 0.0], [0.0, 0.0, 23.966]], "atoms": ["Cu 3.18 7.43 0.38", "Cu -0.42 5.10 0.39", "Cu 2.22 9.65 0.63", "Cu 1.16 12.03 0.80", "Cu 1.82 1.65 0.87", "Cu 1.60 4.15 1.20", "Cu 0.97 6.74 1.36", "Cu 0.08 9.10 1.57", "Cu -0.87 11.38 1.96", "Cu 4.18 0.90 2.04", "Cu 3.70 3.30 2.08", "Cu 3.01 5.86 2.44", "Cu 2.30 8.30 2.66", "Cu 1.41 10.67 2.90", "Cu 2.06 0.24 3.06", "Cu 1.44 2.62 3.19", "Cu 0.77 5.06 3.36", "Cu 0.08 7.52 3.60", "Cu -0.72 9.92 3.92", "Cu 2.85 12.34 4.15", "Cu 3.62 1.91 4.27", "Cu 2.94 4.29 4.40", "Cu 2.23 6.72 4.63", "Cu 1.48 9.16 4.89", "Cu 0.69 11.59 5.13", "Cu 1.43 1.19 5.32", "Cu 0.73 3.57 5.46", "Cu 0.03 5.96 5.61", "Cu -0.70 8.38 5.85", "Cu 2.89 10.83 6.13", "Cu 3.62 0.44 6.38", "Cu 2.91 2.84 6.53", "Cu 2.22 5.22 6.66", "Cu 1.50 7.62 6.86", "Cu 0.71 10.06 7.10", "Cu -0.04 12.49 7.35", "Cu 0.71 2.12 7.59", "Cu 0.03 4.50 7.72", "Cu -0.66 6.88 7.83", "Cu 2.91 9.29 8.07", "Cu 2.11 11.70 8.38", "Cu 2.88 1.35 8.62", "Cu 2.21 3.79 8.79", "Cu 1.59 6.16 8.92", "Cu 0.78 8.54 9.08", "Cu -0.11 10.91 9.32", "Cu 0.64 0.54 9.54", "Cu -0.05 3.11 9.91", "Cu -0.53 5.50 9.94", "Cu 3.06 7.84 10.02", "Cu 2.11 10.12 10.41", "Cu 1.22 12.47 10.62", "Cu 2.05 2.25 10.78", "Cu 1.83 4.76 11.12", "Cu 1.03 7.18 11.18", "Cu -0.03 9.56 11.35", "Cu 4.07 1.30 11.59", "Cu -0.99 11.79 11.60", "Cu -0.26 5.38 12.37", "Cu 3.34 7.71 12.37", "Cu 0.70 3.16 12.62", "Cu 1.76 0.77 12.78", "Cu 1.10 11.16 12.85", "Cu 1.32 8.66 13.19", "Cu 1.95 6.07 13.35", "Cu 2.84 3.71 13.55", "Cu 3.79 1.43 13.94", "Cu -1.26 11.91 14.02", "Cu -0.78 9.51 14.06", "Cu -0.09 6.94 14.43", "Cu 0.62 4.51 14.65", "Cu 1.51 2.14 14.89", "Cu 0.86 12.56 15.05", "Cu 1.48 10.19 15.17", "Cu 2.15 7.75 15.34", "Cu 2.84 5.29 15.59", "Cu 3.64 2.89 15.90", "Cu 0.07 0.47 16.13", "Cu -0.70 10.90 16.25", "Cu -0.02 8.52 16.38", "Cu 0.69 6.08 16.61", "Cu 1.44 3.65 16.87", "Cu 2.23 1.22 17.11", "Cu 1.49 11.62 17.31", "Cu 2.18 9.24 17.44", "Cu 2.89 6.85 17.59", "Cu 3.62 4.43 17.84", "Cu 0.03 1.98 18.11", "Cu -0.70 12.36 18.36", "Cu 0.00 9.97 18.51", "Cu 0.70 7.59 18.64", "Cu 1.42 5.19 18.84", "Cu 2.21 2.75 19.08", "Cu 2.96 0.32 19.34", "Cu 2.21 10.69 19.57", "Cu 2.89 8.31 19.70", "Cu 3.58 5.93 19.82", "Cu 0.01 3.52 20.05", "Cu 0.81 1.11 20.36", "Cu 0.04 11.46 20.61", "Cu 0.71 9.02 20.78", "Cu 1.33 6.65 20.90", "Cu 2.14 4.27 21.06", "Cu 3.03 1.90 21.30", "Cu 2.28 12.27 21.52", "Cu 2.97 9.70 21.89", "Cu 3.45 7.30 21.93", "Cu -0.14 4.97 22.00", "Cu 0.81 2.69 22.40", "Cu 1.70 0.33 22.60", "Cu 0.87 10.56 22.76", "Cu 1.09 8.05 23.10", "Cu 1.89 5.63 23.17", "Cu 2.95 3.25 23.33", "Cu -1.15 11.51 23.58", "Cu 3.91 1.02 23.58"]}, "run_times": ["search for the boundary's low forms, on the learned potential NEP89 (in LAMMPS) and the learned potential PET-MAD, 2 runs: 566 to 600 s each on 16 vCPUs (AMD EPYC).", "r²SCAN relaxation of the bulk, in our DFT code (1 atoms): 13 s on 16 vCPUs (AMD EPYC).", "r²SCAN relaxation of one form of the boundary, with single points of it and of the perfect crystal, in our DFT code, 3 runs (112 to 116 atoms): 404 to 581 s each on 16 vCPUs (AMD EPYC).", "r²SCAN relaxation of one form of the boundary, with single points of it and of the perfect crystal, in our DFT code (222 atoms): 478 s on 32 vCPUs (AMD EPYC).", "r²SCAN single points of the bicrystal and the perfect crystal, in our DFT code, 3 runs (112 to 116 atoms): 609 to 951 s each on 32 vCPUs (AMD EPYC, Intel Xeon).", "search for the weakest cut, on the learned potential PET-MAD (116 atoms): 110 s on 16 vCPUs (AMD EPYC).", "r²SCAN relaxation and single point of the cleaved cell, in our DFT code, 2 runs (116 atoms): 949 to 1,266 s each on 32 vCPUs (AMD EPYC).", "PBEsol relaxation of the bulk, in our DFT code (1 atoms): 12 s on 16 vCPUs (AMD EPYC).", "PBEsol single points of the bicrystal and the perfect crystal, in our DFT code (116 atoms): 613 s on 16 vCPUs (AMD EPYC).", "PBEsol single point of the cleaved cell, in our DFT code (116 atoms): 860 s on 32 vCPUs (Intel Xeon).", "RPBE relaxation of the bulk, in our DFT code (1 atoms): 13 s on 16 vCPUs (AMD EPYC).", "RPBE single points of the bicrystal and the perfect crystal, in our DFT code (116 atoms): 677 s on 16 vCPUs (AMD EPYC).", "RPBE single point of the cleaved cell, in our DFT code (116 atoms): 735 s on 32 vCPUs (AMD EPYC)."]}